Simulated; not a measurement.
{"formula": "BeCdSi2As4", "space_group": "I-4", "property": "Seebeck coefficient against doping and temperature", "of": {"carriers": "electrons"}, "method": {"name": "Boltzmann equation at a constant relaxation time, on r²SCAN's bands with spin–orbit coupling", "program": "The DFT code and BoltzTraP2 26.3.1", "known_error": "In our only tests with gaps over 1 eV in r²SCAN, on three oxides and TiCoSb, whose gaps reach 2.2 eV, it fell short of all 14 measured coefficients, typically by a third."}, "notes": ["BoltzTraP2 interpolated the bands from 440 k-points that symmetry leaves distinct, and misses further points near the edges by about 1 meV.", "Each mass is that of one parabolic band with as many electrons and the same conductivity or Seebeck coefficient.", "The values without an axis are for grains of all orientations side by side.", "While one sign of carrier conducts, the coefficient depends on how the relaxation time changes with energy, and not on its length. The second set of values has scattering in proportion to the density of states, which in doped crystals missed measurements by more, nearly always falling short, and sometimes had the wrong sign.", "Doping only moves the Fermi level in the static crystal's bands, which is crude at 10²¹ per cm³. Phonon drag and polarons are left out, and whether the crystal can be so doped or so heated isn't calculated.", "The remaining notes are on the crystal's structure and ground state.", "The gap in r²SCAN is typically 20 to 30% too narrow, by our tests."], "caution": "Some of these results are doubtful; see the notes after them.", "structure": {"cell": {"a": 5.594, "c": 10.926}, "sites": [["Be", "2a", 0, 0, 0], ["Cd", "2c", 0, 0.5, 0.25], ["Si", "2b", 0, 0, 0.5], ["Si", "2d", 0, 0.5, 0.75], ["As", "8g", 0.2263, 0.262, 0.8851]], "relaxed_in": "r²SCAN", "starting_structure": "a calculated one from the Open Quantum Materials Database"}, "values": {"net_doping_per_cm3": [1e+18, 1e+19, 1e+20, 1e+21], "seebeck_coefficient_microvolt_per_K": {"300 K": [-501, -310, -146, -55], "600 K": [-623, -426, -240, -106], "900 K": [-695, -498, -306, -144]}, "seebeck_coefficient_with_scattering_by_density_of_states_microvolt_per_K": {"300 K": [-377, -194, -79, -14], "600 K": [-519, -324, -152, -37], "900 K": [-594, -398, -211, -68]}, "seebeck_coefficient_by_axis_microvolt_per_K": {"a": {"300 K": [-499, -309, -148, -61], "600 K": [-629, -432, -247, -115], "900 K": [-706, -509, -316, -155]}, "c": {"300 K": [-504, -312, -143, -43], "600 K": [-612, -415, -226, -82], "900 K": [-672, -475, -282, -115]}}, "conductivity_over_relaxation_time_1e18_per_ohm_m_s": {"300 K": [0.082, 0.81, 7.2, 54], "600 K": [0.067, 0.67, 6.4, 53], "900 K": [0.059, 0.58, 5.7, 50]}, "conductivity_over_relaxation_time_by_axis_1e18_per_ohm_m_s": {"a": {"300 K": [0.08, 0.79, 7.0, 57], "600 K": [0.066, 0.66, 6.3, 56], "900 K": [0.06, 0.6, 5.9, 54]}, "c": {"300 K": [0.086, 0.85, 7.7, 49], "600 K": [0.068, 0.68, 6.4, 45], "900 K": [0.055, 0.55, 5.3, 40]}}, "undoped_seebeck_coefficient_microvolt_per_K": {"900 K": -145}, "undoped_seebeck_coefficient_with_scattering_by_density_of_states_microvolt_per_K": {"900 K": 151}, "undoped_seebeck_coefficient_by_axis_microvolt_per_K": {"a": {"900 K": -148}, "c": {"900 K": -140}}, "undoped_conductivity_over_relaxation_time_1e18_per_ohm_m_s": {"900 K": 0.0024}, "undoped_conductivity_over_relaxation_time_by_axis_1e18_per_ohm_m_s": {"a": {"900 K": 0.0024}, "c": {"900 K": 0.0022}}, "undoped_carriers_of_each_sign_per_cm3": {"900 K": 2.3e+16}, "fermi_level_above_the_conduction_band_bottom_eV": {"300 K": [-0.07, -0.01, 0.07, 0.25], "600 K": [-0.23, -0.1, 0.03, 0.23], "900 K": [-0.41, -0.23, -0.04, 0.2]}, "conductivity_mass_in_electron_masses": {"300 K": [0.34, 0.35, 0.39, 0.52], "600 K": [0.42, 0.42, 0.44, 0.54], "900 K": [0.48, 0.48, 0.49, 0.57]}, "seebeck_mass_in_electron_masses": {"300 K": [1.1, 1.1, 1.3, 1.9], "600 K": [1.4, 1.4, 1.4, 1.9], "900 K": [1.6, 1.6, 1.6, 1.9]}, "highest_power_factor_over_relaxation_time_1e10_W_per_m_K2_s": {"300 K": 17, "600 K": 59, "900 K": 100}, "doping_at_that_power_factor_per_cm3": {"300 K": 1e+21, "600 K": 1e+21, "900 K": 1e+21}, "seebeck_coefficient_at_that_power_factor_microvolt_per_K": {"300 K": -55, "600 K": -106, "900 K": -144}, "with_a_coefficient_of_at_least_100_microvolt_per_K": {"highest_power_factor_over_relaxation_time_1e10_W_per_m_K2_s": {"300 K": 16}, "doping_at_that_power_factor_per_cm3": {"300 K": 1e+20}, "seebeck_coefficient_at_that_power_factor_microvolt_per_K": {"300 K": -130}}, "gap_of_these_bands_eV": 1.34}, "ground_state": {"method": "r²SCAN", "program": "dft", "energy_above_hull_meV_per_atom": 44, "magnetic_order": "none"}, "notes_on_the_results": {"notes": ["The bands have a gap of 1.34 eV, against a gap of 1.44 eV without spin–orbit coupling.", "Within 0.3 eV of their bottom, the conduction bands have minima at the zone-boundary point k = (0.5, 0.5, 0) (2 valleys), at a point near k = (0.14, 0, 1) (4 valleys, 0.03 eV higher), at a point near k = (0, 0, 0.17) (2 valleys, 0.06 eV higher), at a point near k = (0.04, 0.06, 0.99) (4 valleys, in one spin–orbit branch, 0.19 eV higher) and further off at other points. Here k is in the reciprocal axes of the conventional cell. Valleys with a barrier of under 15 meV between them count as one. Where the coupling parts the spins, a valley that is named for a point may lie beside it.", "The undoped values hang on the gap, and the coefficient above all on the assumption that electrons and holes have the same relaxation time. At 900 K the two sets disagree even in its sign, so the bands alone don't settle it. At 900 K they hold only for a perfect crystal, since a real one's defects can outnumber so few carriers. At 300 and 600 K the gap is too wide for the sums to give them.", "The highest power factor is sought among the dopings of 10¹⁷ to 10²¹ per cm³ that give the coefficient the carriers' own sign, and leave the Fermi level within 0.5 eV of the gap. At 300, 600 and 900 K it is still rising at one of those limits. At 300 K its coefficient is under 100 μV/K in size, so the carriers' own conduction of heat would leave a poor thermoelectric."]}, "run_times": {"this_property": ["r²SCAN+SOC single point with band energies, 3 runs (8 atoms, 4×4×4 k-mesh): from 12 s (bands at 39 k-points) to 43 s (bands at 260 k-points) on 16 vCPUs (AMD EPYC), summing to 79 s.", "BoltzTraP2, band interpolation and Boltzmann transport (8 atoms, 16 bands, 440 irreducible k-points): 9 s on 4 vCPUs (AMD EPYC).", "BoltzTraP2, band interpolation and search for valleys (8 atoms, 16 bands, 440 irreducible k-points): 4 s on 4 vCPUs (AMD EPYC).", "Together these used 22 vCPU-minutes."]}}